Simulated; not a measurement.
{"formula": "UBr4F", "space_group": "I4/m", "property": "magnetic ordering temperature, exchange couplings and magnons", "method": {"name": "r²SCAN+rVV10 fit to collinear orders' energies, with a classical Monte Carlo", "program": "The DFT code and UppASD 6.0.2", "known_error": "Our tests had too few crystals with such spins to give its error."}, "notes": ["These values belong to the calculated collinear order, which may well not be the real one, and another order would have others.", "The couplings are from the energies of collinear orders, with the relaxed crystal held. 12 runs were made, in cells of up to 24 atoms. The k-meshes have 15 to 36 points.", "The Curie–Weiss temperature is much rougher than an ordering temperature, and can have the wrong sign where couplings compete.", "With the same couplings, quantum spins S would have mean-field and Curie–Weiss temperatures (S + 1)/S times as large as these classical ones.", "The remaining notes are on the crystal's structure and ground state.", "A partly filled 5f shell has several states in r²SCAN, and a calculation can end in one that is up to 0.1 eV per atom above the lowest, with another gap and another ranking of the magnetic orders.", "The ground state's moments on uranium are the spins alone, without the orbital moments that spin–orbit coupling brings. The real moments on uranium, and their order, may be quite different, or they may vanish.", "r²SCAN puts the filled 5f levels of uranium too high and the empty ones too low, so the real gap may be much wider than r²SCAN's, as it was by 1.5 to 2 eV in our tests of three dioxides.", "With spin–orbit coupling a gap in r²SCAN+rVV10 is usually too narrow, so it needn't be nearer the real one than the gap without.", "r²SCAN+rVV10 can choose the wrong magnetic order, or give one to a crystal that really has none."], "caution": "Some of these results are doubtful; see the notes after them.", "structure": {"cell": {"a": 9.268, "c": 4.458}, "sites": [["U", "2a", 0, 0, 0], ["Br", "8h", 0.0746, 0.2742, 0], ["F", "2b", 0, 0, 0.5]], "relaxed_in": "r²SCAN+rVV10", "starting_structure": "a calculated one, made by putting other elements into a structure from the Materials Project or the Crystallography Open Database and relaxing it with the learned potential PET-OMat"}, "values": {"neel_temperature_K": null}, "ground_state": {"method": "r²SCAN+rVV10", "program": "dft", "energy_above_hull_meV_per_atom": 9, "magnetic_order": "antiferromagnetic"}, "notes_on_the_results": {"notes": ["Because of the f moments of U, none of the figures below is given as a value.", "They are fitted to E = −Σ J e·e over pairs of unit vectors, so a positive J favours parallel spins. There are 3 couplings, out to 8.9 Å, which take in those of longer bonds. Of the couplings, 1 is too small to tell from none, and taken as none. The fit misses the energies by 0.02 meV per spin, where those energies span 0.70 meV per spin. The spins are U 1.0 μB, by the orders' net moments. Spin–orbit coupling is left out, and the functional describes the f moments of U badly, so what follows may be far from the truth.", "The chief couplings in meV, each with the first atom's number of such neighbours and how their spins lie: U–U −0.28 (2 at 4.46 Å, opposed), −0.03 (8 at 6.92 Å, half opposed).", "All of one atom's couplings add up to: U +0.57 meV. In such a sum each counts as positive where it favours this order. In the model, parallel spins lie 0.69 meV per spin above this order, with the structure held.", "Cooled in UppASD, the model ends in a spiral or canted state, 0.01 meV per spin below this order. That gain is 2.3% of the cooled state's energy. In that state the U–U pairs at 6.92 Å that are parallel in this order have a mean cosine of −0.14, and the U–U pairs at 6.92 Å that are opposed in this order have a mean cosine of −0.10. The gain is under twice what the fit misses its own energies by, so it doesn't show which state is really lower.", "In a classical Monte Carlo (UppASD) the cooled state orders at 0.35 K, against 2.3 K in mean field. That state isn't the collinear order that was calculated. The Curie–Weiss temperature is −3.2 K for these classical spins."]}, "run_times": {"this_property": ["r²SCAN+rVV10 single point, 10 runs (spin-polarised): from 6 s (12 atoms, 36 k-points) to 27 s (24 atoms, 16 k-points) on 16 vCPUs, summing to 2.3 min.", "r²SCAN+rVV10 single point, 2 runs (12 atoms, 24 k-points, spin-polarised): 15 to 18 s each on 4 vCPUs (Intel Xeon).", "UppASD, classical Heisenberg Monte Carlo temperature scan with the model's ground state (2 spins and 10 couplings per cell, supercells of some thousands of spins): 42 s on 16 vCPUs (Intel Xeon).", "Together these used 51 vCPU-minutes."]}}